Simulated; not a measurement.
{"formula": "Co", "space_group": "P6_3/mmc", "property": "the elastic constants, and the bulk, shear and Young's moduli", "method": {"name": "small strains, starting from the crystal as relaxed in revPBE", "program": "our DFT code", "run_in": "revPBE", "as_run": ["Our DFT code strained the relaxed crystal, in revPBE."], "in_general": "The cell is strained slightly along each independent direction, its atoms are relaxed, and the elastic constants are read from the stresses, in the ground state's own method and magnetic order. The moduli are Hill's means for a dense polycrystal at 0 K. They say how a perfect crystal gives at first, and nothing of when it yields or breaks. Our DFT code, VASP or ABINIT gives the forces and stresses, and our own scripts fit the constants to them. Outside our DFT code they also relax the atoms, and they correct VASP's stress for its cutoff."}, "notes": ["Our DFT code strained the relaxed crystal, in revPBE."], "structure": {"cell": {"a": 2.511, "c": 4.061}, "sites": [["Co", "2c", "1/3", "2/3", 0.25]], "relaxed_in": "revPBE", "starting_structure": "a measured one from the Crystallography Open Database"}, "values": {"bulk_modulus_in_GPa": 200, "shear_modulus_in_GPa": 98, "Young's_modulus_in_GPa": 253}, "notes_on_the_results": {"notes": ["Elastic constants in GPa (atoms relaxed under strains of about 2%, x along a and y in the plane of a and b): C₁₁ = 338, C₁₂ = 160, C₁₃ = 105, C₃₃ = 384, C₄₄ = 90.0.", "A polycrystal, by Hill's mean: bulk modulus 200 GPa, shear modulus 98.1 GPa, Young's modulus 253 GPa, Poisson's ratio 0.29."]}, "run_times": {"this_calculation": ["Our DFT code, revPBE relaxation in a fixed cell for the elastic constants, 5 runs (2 atoms, 20,480 k-points, spin-polarised): from 8 s (1 step) to 63 s (3 steps) on 16 vCPUs, summing to 2.4 min."]}}